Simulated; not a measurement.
{"formula": "La12InGe5", "space_group": "Immm", "property": "orbital make-up of the electronic states", "method": {"name": "r²SCAN, with Löwdin's projections of the states", "program": "our DFT code", "known_error": "In our tests on 61 crystals, our DFT code and VASP agreed within 0.05 eV on a centre and 1 point on a share nine times in ten, but another choice of orbitals often changes a share by 10 to 60% of itself, and typically moves a centre by 0.1 eV, or by 0.3 for an early metal's d and 0.7 for a metal's p."}, "notes": ["Our DFT code projects the states on free atoms' orbitals, made orthogonal by Löwdin's method, and our own script averages over energy, so counts and shares are approximate.", "A shell's centre is the mean energy of the middle 80% of its filled states, over all its element's atoms, and its marks are the means around their 10% and 90% points. Its count includes its share of the bonds, so a formally empty shell has one too.", "Energies are from the Fermi level, and states are counted down to −12 eV, or −17 for La 5d, In 5s, In 5p, Ge 4s and Ge 4p. A shell may have gaps between its marks, so its centre is a mean and needn't be a level. Weight in a distant band can pull a mark far out, and the centre too.", "Densities of states are of both spins, and are converged to about 5%, except beside narrow peaks and in dips. Those at the Fermi level are averaged over about 0.1 eV, so beside a steep edge they take in its tail.", "The rest of the states lies in shells that aren't named, such as most elements' outer s, or in no orbital, as between the atoms. Most metals' empty p shells aren't projected on, so their neighbours' counts and shares take in part of that weight.", "The d shell of La is wide enough to take in part of the neighbours' states, so its weight in the filled states and at the Fermi level can be too high.", "The f shell of La is empty in the free atom, so its count is mixed in from other states, and its weight in the filled states and at the Fermi level depends much on the projection.", "These states are calculated without spin–orbit coupling, which would split In 5p."], "caution": "The crystal's structure or ground state is in some doubt; see the notes after the results.", "values": {"filled_shells": {"La 5d": {"electrons_per_atom": 2.1, "centre_eV": -1.39, "lower_mark_eV": -4.5, "upper_mark_eV": -0.3}, "La 4f": {"electrons_per_atom": 0.1, "centre_eV": -1.14, "lower_mark_eV": -3.4, "upper_mark_eV": -0.2}, "In 5s": {"electrons_per_atom": 1.2, "centre_eV": -5.15, "lower_mark_eV": -5.2, "upper_mark_eV": -4.1}, "In 5p": {"electrons_per_atom": 2.4, "centre_eV": -1.02, "lower_mark_eV": -2.2, "upper_mark_eV": -0.5}, "Ge 4s": {"electrons_per_atom": 1.3, "centre_eV": -8.14, "lower_mark_eV": -9.5, "upper_mark_eV": -6.4}, "Ge 4p": {"electrons_per_atom": 2.8, "centre_eV": -2.11, "lower_mark_eV": -3.6, "upper_mark_eV": -0.9}}, "states_at_the_fermi_level_per_eV_per_atom": 0.83, "mean_states_per_eV_per_atom_in_ranges_from_the_fermi_level": {"−1.5 to 0 eV": 0.87, "−0.3 to 0 eV": 0.75, "0 to 0.3 eV": 0.94, "0 to 1.5 eV": 1.35}, "shares_at_the_fermi_level_percent": {"La 5d": 79, "La 4f": 7, "Ge 4p": 5, "In 5p": 2, "the rest": 7}, "states_at_the_fermi_level_per_eV_per_atom_of_its_element": {"La 5d": 0.98, "La 4f": 0.082, "In 5s": 0.007, "In 5p": 0.33, "Ge 4s": 0.013, "Ge 4p": 0.15}}, "structure": {"cell": {"a": 9.973, "b": 10.361, "c": 10.955}, "sites": [["La", "8l", 0, 0.1975, 0.2657], ["La", "8m", 0.2913, 0, 0.1787], ["La", "8n", 0.2337, 0.3197, 0], ["In", "2a", 0, 0, 0], ["Ge", "2c", 0.5, 0.5, 0], ["Ge", "4h", 0, 0.3738, 0.5], ["Ge", "4j", 0.5, 0, 0.3846]], "relaxed_in": "r²SCAN", "starting_structure": "a calculated one from the Alexandria database"}, "ground_state": {"method": "r²SCAN", "program": "our DFT code", "energy_above_hull_meV_per_atom": 74, "magnetic_order": "antiferromagnetic", "kind_of_order_is_decided_in_this_method": false}, "notes_on_the_results": {"notes": ["Within 1.5 eV of the Fermi level the density of states, per eV and atom and averaged over about 0.1 eV, is highest (2.47) at the upper end of that range. Within 1.5 eV of the Fermi level it is lowest (0.70) at −0.15 eV.", "The remaining notes are on the crystal's structure and ground state.", "The magnetic order is undecided, since the lowest states are too close to rank with confidence. Only some starts reach its moments, and DFT often gives such a metal moments that the real one lacks, so this one's may not be real."]}, "run_times": {"this_property": ["Our DFT code, r²SCAN single point with density of states, 2 runs (18 atoms, 5×5×5 k-mesh, 9×9×9 k-mesh for the density of states, spin-polarised): 12 to 25 min each on 16 vCPUs."]}}